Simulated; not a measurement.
{"property": "XPS core-level shifts at a defect", "host": "wurtzite AlN", "formula": "AlN", "space_group": "P6_3mc", "defect": "an interstitial N", "symbol": "N_i(-3)", "charge": -3, "series": ["Core-level shifts of the host's atoms around native defects in wurtzite AlN"], "method": "Every value is calculated by DFT, and not measured, in the plane-wave PAW program VASP 6.6.1. The cell has 160 sites, on a lattice from r²SCAN in our DFT code, with one mean-value k-point, a cutoff of 410 eV and the PAW files Al_GW and N. The start is the lowest state of this charge in an earlier search of many sites, shapes and spins, in r²SCAN and HSE06. Its relaxation is in the meta-GGA r²SCAN, as a closed shell. That state's bonds, charges and core levels are used to choose at most three atoms, within 5.5 Å of the defect. On that structure, r²SCAN, the screened hybrid HSE06 and the GGA PBEsol give each one's binding energy as the difference of two total energies (ΔSCF), without and with a whole core hole. Its electron leaves the cell, the valence electrons relax, and the atoms and the other core electrons are held. The hole has no spin, and there is no spin–orbit coupling. Such an energy holds a constant of the PAW file, so only its shift is given, from a reference in the same supercell. Our own code aligns each cell with the perfect one by its far atoms' core levels, and takes out the potential of a charged defect's images, as Kumagai and Oba's point charges (Phys. Rev. B 89, 195205) in the crystal's calculated static permittivity. Bader charges are from critic2, with the smooth valence density summed in the whole density's basins, so they can differ from all-electron ones. The warm-ups start from neutral atoms' density, which in a charged cell draws a harmless warning from VASP's mixer (BRMIX).", "definitions": "A positive shift is to a higher binding energy. It's that between two peaks of one sample, with one Fermi level, in the limit of few defects. A defect that moves the Fermi level also moves all the peaks together, which isn't counted. A charged defect's own potential is counted, with no screening by free carriers or by a nearby defect of the other sign. The initial-state part is from the Kohn–Sham core level in the ground state, and the screening part is the rest, which is negative where the electrons screen the hole better than at the reference. The final state is the one that an SCF with a closed shell reached, and there are no satellites, widths or intensities. Few atoms lie beside a dilute defect, so a shift doesn't show that its peak could be seen. A small v is a vacancy.", "lab_check": "This method missed its lab check, whose mark was a mean miss of 25%. On 36 shifts of a host's atom with one or two known bonds changed, r²SCAN's mean miss was 0.63 eV, or 56% of the measured shifts' mean size (59% in HSE06 and 52% in PBEsol). Of the 34 that were measured at 0.3 eV or more, it gave 33 the right sign and 1 almost no shift, but it gave the smaller shift of Si–H in silicon the wrong sign. All are lines of O, C, Si, Ge or As, so no metal's line was checked, and none was measured at a lone defect in a bulk crystal. They are of the same bond at a surface, at an interface or in a film, where its strain, screening and charge differ. Our shift was too large in 13 of the 14 where our defect was charged (mostly O–H), and too small in 15 of the 22 where it was neutral. On 6 shifts between two forms of a guest, mostly in heavily doped or implanted samples, r²SCAN's mean miss was 2.55 eV (89%), with every sign right. Most of that miss is from two shifts in SiO₂ between forms of opposite charge, which it made about 2.5 times too large.", "known_error": "In our tests in r²SCAN, a cell about twice as large moved 35 shifts at 16 charged defects by a mean 0.02 eV (1.5% of their mean size) and at most 0.08, and 12 shifts at 6 neutral ones by a mean 0.04 eV (6%) and at most 0.15, at a deep defect in silicon. A cutoff of 600 eV with harder PAW files for the light elements moved 20 shifts by a mean 0.01 eV (0.7%). Like atoms' core levels in the perfect cells differ by up to 0.04 eV, and mostly by under 0.01, so a shift of under 0.1 eV means little. Searching 61 defects again, with three times the random moves, found a lower state at 7 of their 183 stable charges (4%).", "notes": ["In our tests on a few gas molecules, the frozen core of this PAW file for Al put two Al 2p shifts a mean 0.15 eV (12%) off all-electron ΔSCF's in PySCF."], "lines": [{"line": "N 1s", "atom": "N1", "which": "part of the defect itself, on no site of N's own or sharing one", "neighbours_in_r²SCAN": "5 Al at 1.78 to 2.03 Å", "Bader_charge_in_r²SCAN_e": -2.38, "against": "the line of N in the perfect crystal", "shift_eV": {"r²SCAN": -3.75, "HSE06": -3.74, "PBEsol": -3.53}, "agreement_between_methods": "The three methods agree on the sign. They span 0.22 eV, or 6% of their mean size.", "parts_in_r²SCAN_eV": {"initial_state": -3.62, "screening": -0.13}, "alignment_and_images_included_in_r²SCAN_eV": -1.15, "reference_sites_in_r²SCAN": [{"neighbours": "4 Al at 1.89 to 1.90 Å", "Bader_charge_e": -2.4}]}, {"line": "Al 2p", "atom": "Al4", "which": "the Al whose bonds the defect changes most, or one of several such, which is on or near a site of its own, 2.0 Å from the nearest part of the defect", "neighbours_in_r²SCAN": "5 N at 1.85 to 2.05 Å", "Bader_charge_in_r²SCAN_e": 2.42, "against": "the line of Al in the perfect crystal", "shift_eV": {"r²SCAN": -1.92, "HSE06": -1.93, "PBEsol": -1.88}, "agreement_between_methods": "The three methods agree on the sign. They span 0.05 eV, or 3% of their mean size.", "parts_in_r²SCAN_eV": {"initial_state": -1.81, "screening": -0.11}, "alignment_and_images_included_in_r²SCAN_eV": -1.13, "reference_sites_in_r²SCAN": [{"neighbours": "4 N at 1.89 to 1.90 Å", "Bader_charge_e": 2.4}]}], "structure_in_r²SCAN": {"shape": "One N lies between the sites, with 5 Al at 1.78 to 2.03 Å. Of the host's other atoms, these have drawn together: N–Al from 3.08 to 1.90 Å. Of the host's other atoms, these have drawn apart: Al–N from 1.90 to 3.14 Å.", "largest_force_eV_per_Å": 0.02, "triplet_above_the_closed_shell_at_this_structure_and_k_point_eV": 3.82, "nearest_and_most_shifted_atoms": {"columns": "atom, x, y and z (Å from the defect's middle), Bader charge (e), and initial-state shift (eV; Al 2p and N 1s) from its own site in the perfect crystal, or for one of the defect's own atoms from its reference", "rows": ["N1 0.000 0.000 0.000 -2.38 -3.62", "Al2 -1.031 0.599 -1.316 +2.38 -1.80", "Al3 -1.011 -0.984 1.390 +2.42 -1.80", "Al4 0.344 1.373 1.391 +2.42 -1.81", "Al5 0.349 -1.781 -0.883 +2.42 -1.44", "Al6 1.725 0.600 -0.884 +2.41 -1.42", "N7 -1.361 0.786 1.796 -2.36 -3.67", "N8 2.135 0.672 1.002 -2.38 -2.17", "N9 0.500 -2.186 1.002 -2.38 -2.15", "N10 -1.235 -1.221 -1.855 -2.39 -1.99", "N11 0.442 1.690 -1.851 -2.39 -1.97", "Al12 1.980 -1.136 1.488 +2.40 -1.41", "N13 1.982 -1.136 -1.660 -2.40 -1.62", "N14 -2.636 -1.978 0.816 -2.40 -1.14", "N15 0.389 3.282 0.827 -2.40 -1.14", "N16 -2.665 1.545 -1.626 -2.41 -0.87", "N17 -1.120 -1.221 3.426 -2.38 -1.98", "N18 0.490 1.586 3.429 -2.38 -2.00"]}, "primitive_cell_Å": ["3.1071 0.0000 0.0000", "-1.5536 2.6908 0.0000", "0.0000 0.0000 4.9789"], "supercell_matrix": [[-4, 0, 0], [1, -2, 2], [2, 5, 0]], "nearest_image_Å": 12.4}, "run_times": ["r²SCAN relaxation in VASP, with core levels and a triplet's single point (161 atoms): 392 s on 16 vCPUs (AMD EPYC).", "r²SCAN relaxation of the perfect cell in VASP, with core levels (160 atoms): 205 s on 16 vCPUs (AMD EPYC).", "r²SCAN single point in VASP, and its Bader charges in critic2, 2 runs (160 to 161 atoms): 201 to 245 s each on 16 vCPUs (AMD EPYC).", "r²SCAN single points without a core hole and with each, in VASP, from a semilocal warm-up, 3 runs (160 to 161 atoms): 252 to 947 s each on 16 vCPUs (AMD EPYC, Intel Xeon).", "HSE06 single point without a core hole, in VASP, from a semilocal warm-up, 2 runs (160 to 161 atoms): 541 to 627 s each on 16 vCPUs (AMD EPYC, Intel Xeon).", "HSE06 single point with a core hole, in VASP, from a semilocal warm-up, 4 runs (160 to 161 atoms): 383 to 576 s each on 16 vCPUs (AMD EPYC).", "PBEsol single points without a core hole and with each, in VASP, from a semilocal warm-up, 3 runs (160 to 161 atoms): 89 to 490 s each on 16 vCPUs (AMD EPYC, Intel Xeon).", "PBEsol single point without a core hole, in VASP, from a semilocal warm-up (160 atoms): 59 s on 16 vCPUs (Intel Xeon)."]}